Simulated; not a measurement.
{"formula": "SiPN3", "space_group": "Cc", "property": "orbital make-up of the electronic states", "method": {"name": "r²SCAN, with Löwdin's projections of the states", "program": "our DFT code", "known_error": "In our tests on 61 crystals, our DFT code and VASP agreed within 0.05 eV on a centre and 1 point on a share nine times in ten, but another choice of orbitals often changes a share by 10 to 60% of itself, and typically moves a centre by 0.1 eV, or by 0.3 for an early metal's d and 0.7 for a metal's p."}, "notes": ["Our DFT code projects the states on free atoms' orbitals, made orthogonal by Löwdin's method, and our own script averages over energy, so counts and shares are approximate.", "A shell's centre is the mean energy of the middle 80% of its filled states, over all its element's atoms, and its marks are the means around their 10% and 90% points. Its count includes its share of the bonds, so a formally empty shell has one too.", "What a shell has below the lowest energy that is counted, as in the 2s bands of N, O and F, is left out, so its count can be short.", "Energies are from the valence-band top, and states are counted down to −12 eV. A shell may have gaps between its marks, so its centre is a mean and needn't be a level. Weight in a distant band can pull a mark far out, and the centre too.", "The shares of the highest filled and the lowest empty state are means over any states that are degenerate with them. Those within 0.3 eV can differ, since a flatter band nearby can outweigh that state.", "The remaining notes are on the crystal's structure and ground state.", "The gap in r²SCAN is typically 20 to 30% too narrow, by our tests."], "caution": "Some of these results are doubtful; see the notes after them.", "structure": {"cell": {"a": 5.249, "b": 9.133, "c": 9.361, "beta": 90.18}, "sites": [["Si", "4a", 0, 0.1593, 0], ["Si", "4a", 0.1761, 0.3388, 0.2485], ["P", "4a", 0.0059, 0.1713, 0.4949], ["P", "4a", 0.1845, 0.331, 0.7462], ["N", "4a", 0.0749, 0.011, 0.4651], ["N", "4a", 0.1056, 0.4897, 0.7161], ["N", "4a", 0.2097, 0.2894, 0.4254], ["N", "4a", 0.222, 0.279, 0.919], ["N", "4a", 0.4612, 0.2844, 0.6749], ["N", "4a", 0.4698, 0.2848, 0.1693]], "relaxed_in": "r²SCAN", "starting_structure": "a calculated one from the Alexandria database"}, "values": {"filled_shells": {"Si 3p": {"electrons_per_atom": 1.2, "centre_eV": -5.82, "lower_mark_eV": -9.1, "upper_mark_eV": -2.2}, "P 3p": {"electrons_per_atom": 1.4, "centre_eV": -6.73, "lower_mark_eV": -9.8, "upper_mark_eV": -2.7}, "N 2p": {"electrons_per_atom": 4.5, "centre_eV": -4.06, "lower_mark_eV": -9.0, "upper_mark_eV": -0.8}}, "shares_within_0.3_eV_of_the_valence_band_top_percent": {"N 2p": 93, "P 3p": 1, "Si 3p": 1, "the rest": 5}, "shares_within_0.3_eV_of_the_conduction_band_bottom_percent": {"P 3p": 33, "N 2p": 9, "Si 3p": 9, "the rest": 50}, "shares_of_the_highest_filled_state_percent": {"N 2p": 94, "P 3p": 1, "the rest": 5}, "shares_of_the_lowest_empty_state_percent": {"P 3p": 31, "Si 3p": 9, "N 2p": 6, "the rest": 53}}, "ground_state": {"method": "r²SCAN", "program": "our DFT code", "energy_above_hull_meV_per_atom": 17, "magnetic_order": "none"}, "notes_on_the_results": {"notes": ["The rest of the states lies in shells that aren't named, such as most elements' outer s, or in no orbital, as between the atoms. At the conduction-band bottom it is so large that the named shells are a poor description.", "The remaining notes are on the crystal's structure and ground state.", "Another structure of this formula, one from the Materials Project in space group P2_1, lies 8 meV per atom below the crystal."]}, "run_times": {"this_property": ["Our DFT code, r²SCAN single point with density of states (20 atoms, 108 k-points, 864-point k-mesh for the density of states): 50 s on 16 vCPUs (AMD EPYC)."]}}